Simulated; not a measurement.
{"formula": "Sr2AlMoO6", "space_group": "I4/mmm", "property": "lattice thermal conductivity", "of": {"temperature_K": 600}, "method": {"name": "the phonons' Boltzmann equation with three-phonon, four-phonon and isotope scattering but none by spins, and wave-like tunnelling between branches, on forces from r²SCAN+U", "program": "The DFT code, phono3py 4.13 and FourPhonon 1.3, with our own scripts for the force constants", "known_error": "Our test against measurement left out runs that failed such a check."}, "notes": ["The crystal is taken as perfectly ordered, and any mixing of its elements on one kind of site, as in a solid solution, would usually lower the conductivity, and greatly if their masses differ widely.", "An element's sites are numbered in the order in which the structure lists them.", "Wavevectors q are in the reciprocal axes of the conventional cell.", "The remaining notes are on the crystal's structure and ground state.", "The gap in r²SCAN+U may be too narrow, but a U on Mo or W can also open a gap in a crystal that is really a metal.", "r²SCAN+U can choose the wrong magnetic order, or give one to a crystal that really has none.", "A U can give moments to a compound with one d electron that really has none, as it does the metal SrVO₃, and VO₂, whose ions really pair."], "caution": "Some of these results are doubtful; see the notes after them.", "values": {"conductivity_W_per_m_K": null}, "structure": {"cell": {"a": 5.529, "c": 7.614}, "sites": [["Sr", "4d", 0, 0.5, 0.25], ["Al", "2a", 0, 0, 0], ["Mo", "2b", 0, 0, 0.5], ["O", "4e", 0, 0, 0.2507], ["O", "8h", 0.2439, 0.2439, 0]], "relaxed_in": "r²SCAN+U (U = 2.7 eV on Mo)", "starting_structure": "a calculated one from the Alexandria database"}, "ground_state": {"method": "r²SCAN+U", "program": "dft", "energy_above_hull_meV_per_atom": 0, "magnetic_order": "antiferromagnetic"}, "notes_on_the_results": {"notes": ["The conductivity isn't settled, since the fitted force constants miss the harmonic forces by 40.1%, where the limit is 15%. That is a failure of the fit, which in a magnet or a metal can come of the electrons changing their state as the atoms move.", "The fitted force constants miss the cubic forces by 31.1%, where the limit is 25%. That is a failure of the fit, which in a magnet or a metal can come of the electrons changing their state as the atoms move. The solution itself came to 4.56 W/(m K), as a mean over directions. That and the figures below may be far off, and count as no values. The force constants were fitted to the forces in 44 randomly displaced supercells, with Born charges found by perturbation theory with PBEsol+U, on the crystal as relaxed in that, with a U of 4.38 eV on Mo.", "By direction, the solution came to 4.41 W/(m K) in the plane of a and b, and 4.86 along c.", "The forces are those of the antiferromagnetic state that was calculated, at 0 K. Its spins or orbitals then have less symmetry than the crystal, so the fit averages the force constants over their domains, and misses the harmonic forces by 40.1%. Heat that the spins carry is left out, and so is their scattering of phonons. That scattering would lower the lattice's part, above all where the spins are disordered. In our test at 300 K, MnF₂, MnO and MnTe, and NiO and Fe₂O₃ with a U, came out at 0.7 to 1.4 times their measured conductivities, but Cr₂O₃ at 3.4 times.", "The heat capacity is 3.31 MJ/(m³ K). In displacements as large as classical thermal motion's, the cubic forces are 20% of the harmonic ones. The strongest bonds set that figure, which says little of a loosely held atom. Over all the modes, most of which carry little heat, the phonons' widths are on average 4.6% of their frequencies. Four-phonon collisions make 1% of the scattering of those that carry the heat.", "Half of the heat is carried by phonons below 135 cm⁻¹, and nine tenths below 404, in a spectrum that reaches 858. Half is carried by free paths of over 3.0 nm, in modes that hold 4.4% of the heat capacity. Half is carried by phonons that are faster than 3.7 km/s, and half by those that live longer than 1.1 ps. These medians follow whichever modes still carry the heat, so more scattering can raise them.", "By frequency, in steps of 100 cm⁻¹ from zero, the shares of the heat are 39, 29, 14, 8, 4 and 3%, with 4% above 600. By branch, counted from the lowest at each wavevector, the first 6 carry 11, 16, 18, 2, 2 and 2%, and the other 24 together 49%.", "These are the 8 modes with the largest shares of the heat on this mesh of 810 wavevectors, each with its number of equivalent wavevectors, its frequency, speed and lifetime, and their joint share: branch 3 at q = (1/9, 0, 0), ×4, 50 cm⁻¹, 7.3 km/s, 14 ps, 5.6%; branch 3 at q = (1/9, 0, 1/5), ×8, 81 cm⁻¹, 6.6 km/s, 4.7 ps, 3.2%; branch 2 at q = (1/9, 0, 0), ×4, 29 cm⁻¹, 4.2 km/s, 17 ps, 2.2%; branch 3 at q = (1/9, 1/9, 1/5), ×8, 92 cm⁻¹, 6.0 km/s, 3.8 ps, 1.9%; branch 2 at q = (1/9, 1/9, 1/5), ×8, 54 cm⁻¹, 4.0 km/s, 8.0 ps, 1.7%; branch 2 at q = (1/9, 1/9, 0), ×4, 42 cm⁻¹, 4.2 km/s, 12 ps, 1.5%; branch 1 at q = (1/9, 0, 1/5), ×8, 44 cm⁻¹, 3.8 km/s, 5.9 ps, 1.4%; branch 3 at q = (1/9, 1/9, 0), ×4, 68 cm⁻¹, 6.5 km/s, 4.7 ps, 1.4%. The modes nearest Γ also stand for the longer waves that the mesh misses, so their shares, and those of the lowest frequencies, depend on the mesh.", "It would be 1% higher without four-phonon scattering, the same with one isotope of each element, and 2% lower by relaxation times, which treat every collision as resisting the flow. Tunnelling between modes gives 18% of it, or 0.80 W/(m K), which is left out of the shares of the heat above. Our own correction for the longest sound waves, which phono3py's mesh samples poorly, gives 8% of the conductivity. In grains of 100 nm, whose walls scatter every phonon, it is 4.09 W/(m K), or 90% as much. That includes 0.80 W/(m K) of tunnelling, which was calculated again with the walls' scattering added to the modes' widths. Of the heat in those grains, tunnelling aside, half is carried below 165 cm⁻¹ and nine tenths below 423, and the lowest three branches carry 39%. With tunnelling, the conductivity within such a grain is 3.89 W/(m K) along a, 3.89 along b and 4.49 along c. Tunnelling isn't calculated again for the mean values without four-phonon scattering and with one isotope of each element, but is held at 0.80 W/(m K).", "By the fitted force constants, the lowest optical mode at Γ is 87 cm⁻¹, with 100% of its kinetic energy on O (51% on O2 and 49% on O1); and the lowest mode of the waves that double the cell, at q = (1/2, 0, 1/2), is 102 cm⁻¹, moving the atoms mostly perpendicular to c, with 71% of its kinetic energy on Sr, 19% on Mo and 10% on O. A mode can be low because its atoms are heavy, so these shares needn't show which atom is held most loosely.", "At 600 K its phonons are strongly damped. Heat then also shifts their frequencies, which is left out, and can change the value by a third or more.", "A separate calculation of its harmonic spectrum, by frozen waves, found no imaginary mode at its own wavevectors.", "The remaining notes are on the crystal's structure and ground state.", "The crystal's relaxation began in space group C2/m with 10 atoms in the primitive cell, and ended within 0.03 Å of the higher symmetry of space group I4/mmm.", "Against the structure on which the magnetic orders were first compared, the lowest one's relaxation shifts atoms by up to 0.06 Å."]}, "run_times": {"this_property": ["Drawing of randomly displaced supercells: 1 s on 4 vCPUs (Intel Xeon).", "r²SCAN+U single point, 48 runs (spin-polarised): from 31 s (60 atoms, 12 k-points) to 3.4 min (100 atoms, 6 k-points) on 16 vCPUs, summing to 66 min.", "PBEsol+U single point, 4 runs (20 atoms, spin-polarised): from 11 s (24 k-points, light settings) to 16 s (36 k-points) on 4 vCPUs (AMD EPYC), summing to 52 s.", "PBEsol+U single point (20 atoms, 192 k-points, spin-polarised): 21 s on 16 vCPUs (AMD EPYC).", "PBEsol+U search for the lowest filling of the orbitals, 2 runs (20 atoms, 12 k-points, spin-polarised, light settings): 7 to 45 s each on 4 vCPUs (AMD EPYC).", "PBEsol+U relaxation, 2 runs (20 atoms, spin-polarised): 28 s (168 k-points, 2 steps) and 45 s (90 k-points, 13 steps) on 16 vCPUs (AMD EPYC).", "PBEsol+U single point with band energies, 2 runs (20 atoms, 168 k-points, spin-polarised): 13 s (bands at 29 k-points) and 26 s (bands at 276 k-points) on 16 vCPUs (AMD EPYC).", "PBEsol+U DFPT permittivity and Born charges with their ground state (20 atoms, 168 k-points, further k-points of its own for the field's response, spin-polarised): 4.2 min on 16 vCPUs (Intel Xeon).", "phono3py and FourPhonon, phonon Boltzmann transport with three-phonon scattering and randomly sampled four-phonon processes, after a fit of force constants to given forces (10 atoms, 810 three-phonon q-points): 2.8 min on 16 vCPUs (AMD EPYC).", "Together these used 20 vCPU-hours."]}}